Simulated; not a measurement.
{"formula": "Sc3Zr3RhTe2", "space_group": "P-62m", "property": "plasma frequency and Fermi velocity", "method": {"name": "r²SCAN", "program": "The DFT code and BoltzTraP2 26.3.1", "known_error": "In our tests on 28 metals, its plasma frequencies missed the measured ones by 13% in the median and were mostly too high, most of all in the magnets Fe and FeSn, at 1.7 and 2.6 times the measured."}, "notes": ["BoltzTraP2 interpolated the bands from 120 irreducible k-points. The sums over the Fermi surface are at 300 K, without spin–orbit coupling. The plasma frequency is Drude's, unscreened. All electrons are taken to have one mean free path λ, which isn't calculated. Correlations that make electrons heavier are left out.", "These are the figures of the magnetic order that is given, and can change much with that order."], "caution": "Some of these results are doubtful; see the notes after them.", "values": {"plasma_frequency_eV": 2.72, "rms_fermi_velocity_1e5_m_per_s": 2.74, "resistivity_times_mean_free_path_1e-16_ohm_m2": 21.7, "lowest_plasma_frequency_eV": 1.24, "highest_plasma_frequency_eV": 4.36, "resistivity_times_mean_free_path_along_best_axis_1e-16_ohm_m2": 9.1, "resistivity_times_mean_free_path_along_worst_axis_1e-16_ohm_m2": 70.7, "spin_polarisation_of_current_percent": 15}, "structure": {"cell": {"a": 7.8, "c": 3.661}, "sites": [["Sc", "3f", 0.243, 0, 0], ["Zr", "3g", 0.5954, 0, 0.5], ["Rh", "1b", 0, 0, 0.5], ["Te", "2c", "1/3", "2/3", 0]], "relaxed_in": "r²SCAN", "starting_structure": "a calculated one from the Open Quantum Materials Database"}, "ground_state": {"method": "r²SCAN", "program": "dft", "energy_above_hull_meV_per_atom": 68, "magnetic_order": "ferromagnetic", "kind_of_order_is_decided_in_this_method": false}, "notes_on_the_results": {"notes": ["The plasma frequency is 1.24 eV in the ab plane and 4.36 along c, with a root mean square of 2.72.", "The resistivity times λ is 70.7 × 10⁻¹⁶ Ω m² in the ab plane and 9.10 along c, with a harmonic mean of 21.7.", "The mean plasma frequency is 2.06 eV for the majority spin and 1.77 eV for the minority spin, which add in squares. In these sums the two spins have 0.55 and 0.25 states per eV and atom, with root-mean-square velocities of 2.51 and 3.19 × 10⁵ m/s. With one relaxation time, the current's spin polarisation is 15%, in favour of the majority spin.", "Its free electrons move almost only along one direction. Such a metal often opens a gap by a Peierls distortion, which needs a larger cell or less symmetry than the relaxation allows.", "The remaining notes are on the crystal's structure and ground state.", "The magnetic order is undecided, since the lowest states are too close to rank with confidence. DFT often gives a metal weak moments that the real one lacks, so this one's may not be real."]}, "run_times": {"this_property": ["r²SCAN single point with band energies, 3 runs (9 atoms, 686 k-points, spin-polarised): from 25 s (bands at 49 k-points) to 90 s (bands at 320 k-points) on 16 vCPUs, summing to 2.4 min.", "BoltzTraP2, band interpolation and Boltzmann transport, 2 runs (9 atoms, 14 bands): 4 s (49 irreducible k-points) and 4 s (120 irreducible k-points) on 4 vCPUs (AMD EPYC).", "Together these used 39 vCPU-minutes."]}}